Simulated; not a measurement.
{"formula": "PbCu2O2", "space_group": "C2/c", "property": "an insulator's optical gap, which is its quasiparticle gap less the exciton's binding", "method": {"name": "G₀W₀ with the Wannier–Mott model, starting from the crystal as relaxed in r²SCAN", "program": "dft", "as_run": ["Optical gap by G₀W₀, with the Wannier–Mott model in place of the Bethe–Salpeter equation, in the DFT code, from r²SCAN's states on its structure from r²SCAN. Spin–orbit coupling, phonons and the ions' screening are left out."], "by_quantity": ["optical gap: G₀W₀ and the Wannier–Mott model, for the lowest exciton, which may be dark or indirect; estimated for the indirect exciton, with the direct one at 1.55 eV, and with the binding by the Wannier–Mott model"], "in_general": "The lowest singlet exciton's binding energy is taken off G₀W₀'s gap from r²SCAN. Spin–orbit coupling, phonons and the ions' screening are left out. The result missed 45 measured optical gaps above 3 eV by 0.4 eV on average, against HSE06's 0.8. It averaged 0.3 eV too low above 5 eV. Those tests extrapolated the basis, where this calculation takes the DFT code's correction for it, and their errors needn't hold where compact d or f levels form a band edge. The DFT code calculates the quasiparticle levels and solves the equation. Our own scripts extrapolate both in k-points, apply the DFT code's correction for the incomplete basis, subtract the binding from the gap, and use the Wannier–Mott formula for an exciton that is too wide.", "caveats": ["No parameter was fitted to measurement, but r²SCAN is G₀W₀'s usual start here because it came nearest to measured gaps in tests, which may have included this crystal."]}, "notes": ["Optical gap by G₀W₀, with the Wannier–Mott model in place of the Bethe–Salpeter equation, in the DFT code, from r²SCAN's states on its structure from r²SCAN. Spin–orbit coupling, phonons and the ions' screening are left out."], "caution": "Some of these results are doubtful; see the notes after them.", "structure": {"cell": {"a": 8.125, "b": 8.349, "c": 6.013, "beta": 132.51}, "sites": [["Pb", "4e", 0, 0.3769, 0.25], ["Cu", "4a", 0, 0, 0], ["Cu", "4c", 0.25, 0.25, 0], ["O", "8f", 0.1709, 0.1803, 0.2074]], "relaxed_in": "r²SCAN", "starting_structure": "a measured one from the Crystallography Open Database"}, "values": {"optical_gap_by_G₀W₀_and_the_Wannier–Mott_model_in_eV": "1.46 (estimated for the indirect exciton, with the direct one at 1.55 eV, and with the binding by the Wannier–Mott model)", "energy_of_the_lowest_direct_exciton_by_G₀W₀_and_the_Wannier–Mott_model_in_eV": 1.55, "excess_of_the_least_direct_gap_over_the_band_gap_by_G₀W₀_before_the_exciton_in_eV": 0.09, "binding_energy_of_the_exciton_that_the_optical_gap_counts_in_eV": "0.08 (by the Wannier–Mott model)", "band_gap_by_G₀W₀_before_the_exciton_in_eV": 1.54, "is_found_to_have_a_dark_or_weak_lowest_exciton_with_no_bright_line_within_0.4_eV_(counted_as_no_if_its_brightness_isn't_calculated)": false}, "notes_on_the_results": {"notes": ["Band gap by G₀W₀: 1.54 eV, indirect, from the zone-boundary point k = (0.5, 0.5, 0) to the zone-boundary point k = (0, 1, 0). The least direct gap is 1.63 eV, at the zone-boundary point k = (0, 1, 0). In r²SCAN the valence-band top is at the zone-boundary point k = (0.5, 0.5, −0.5), where G₀W₀'s band is too near its own top to tell which is higher. Here k is in the reciprocal axes of the conventional cell.", "The exciton is too wide for the equation's k-meshes, so its binding there isn't settled. The Wannier–Mott model stands in, with r²SCAN's masses and an electronic permittivity of 7.99 by perturbation theory. It gives a binding energy of 0.08 eV. The exciton's brightness isn't calculated.", "Optical gap: 1.46 eV, with a numerical error of about 0.27 eV. That error's share from the basis isn't measured for this crystal, but is taken as 40% of G₀W₀'s correction for it, and at least 0.25 eV. The optical gap is an estimate of the indirect exciton's energy. Only the direct exciton is calculated, which lies at 1.55 eV, and the indirect one is taken to be bound as strongly. Light makes an indirect exciton only with a phonon, so absorption begins weakly.", "The compact d levels of Cu converge very slowly with the basis in GW, so where they form a band edge, the gap rests on the DFT code's correction for that basis, and may be off by a few tenths of an eV. Spin–orbit coupling narrows r²SCAN's gap by 0.10 eV, which isn't included."], "on_the_method": {"caveats": ["The exciton is too wide for the equation's k-meshes, so its binding there isn't settled. The Wannier–Mott model stands in, with r²SCAN's masses and an electronic permittivity of 7.99 by perturbation theory. It gives a binding energy of 0.08 eV.", "The optical gap is an estimate of the indirect exciton's energy.", "The compact d levels of Cu converge very slowly with the basis in GW, so where they form a band edge, the gap rests on the DFT code's correction for that basis, and may be off by a few tenths of an eV."], "uncertainty_of_the_calculation": {"optical gap": "0.27 eV"}}}, "run_times": {"this_calculation": ["G₀W₀@r²SCAN quasiparticle energies with their ground state, 2 runs (10 atoms, 405 bands, 100 eV screening cutoff): 62 s (48 k-points) and 2.4 min (90 k-points) on 16 vCPUs (Intel Xeon).", "G₀W₀@r²SCAN quasiparticle energies without the basis correction, with their ground state (10 atoms, 90 k-points, 405 bands, 100 eV screening cutoff): 58 s on 16 vCPUs (Intel Xeon).", "G₀W₀@r²SCAN quasiparticle energies with the basis correction, with their ground state (10 atoms, 90 k-points, 282 bands, 100 eV screening cutoff): 3.4 min on 16 vCPUs (Intel Xeon).", "r²SCAN single point with band energies, 4 runs (10 atoms): from 10 s (144 k-points, bands at 45 k-points) to 17 s (245 k-points, bands at 24 k-points) on 4 vCPUs (Intel Xeon), summing to 56 s.", "r²SCAN DFPT permittivity and Born charges with their ground state (10 atoms, 300 k-points, 1,200-point k-mesh for the field's response in a reduced basis): 21 min on 16 vCPUs (Intel Xeon).", "BSE@r²SCAN singlet and triplet excitons with their ground state and RPA screening, 4 runs (10 atoms, 10 valence and 2 conduction bands, 121 empty bands in the screening, 50 eV screening cutoff): from 25 s (48 k-points) to 4.8 min (180 k-points) on 16 vCPUs (AMD EPYC), summing to 9.0 min.", "r²SCAN+SOC single point with band energies (10 atoms, 5×5×5 k-mesh, with a search for the band edges over many further k-points): 9 s on 16 vCPUs (AMD EPYC).", "Together these used 10 vCPU-hours."]}}